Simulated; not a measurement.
{"formula": "LaZn2Sn2", "space_group": "I4/mmm", "property": "electric field gradients and quadrupole couplings", "method": {"name": "r²SCAN", "program": "dft", "known_error": "In our tests on 74 crystals, 83 quadrupole couplings of various elements lay typically 10% from the measured ones, and within 25% four times in five, though small ones can be far off."}, "notes": ["The gradients are for atoms at rest. Vzz is the tensor's principal value of largest size. A coupling is the size of eQVzz/h, for the isotope's tabulated quadrupole moment Q (Stone, IAEA, INDC(NDS)-0833, 2021).", "Spin–orbit coupling is left out, which can move the gradients at and beside Sn. In our tests it moved some heavy elements' by next to nothing, and Bi's in Bi₂Se₃ by over half."], "caution": "Some of these results are doubtful; see the notes after them.", "structure": {"cell": {"a": 4.69, "c": 10.69}, "sites": [["La", "2a", 0, 0, 0], ["Zn", "4e", 0, 0, 0.389], ["Sn", "4d", 0, 0.5, 0.25]], "relaxed_in": "r²SCAN", "starting_structure": "a calculated one from the Alexandria database"}, "values": {"sites": {"La": {"Vzz_1e21_V_per_m2": 0.98, "asymmetry": 0.0, "Vzz_axis": "along c", "isotope": "139La", "quadrupole_coupling_size_MHz": 4.87, "highest_NQR_line_MHz": 1.04}, "Zn": {"Vzz_1e21_V_per_m2": -2.75, "asymmetry": 0.0, "isotope": "67Zn", "quadrupole_coupling_size_MHz": 8.12, "highest_NQR_line_MHz": 2.44}, "Sn": {"Vzz_1e21_V_per_m2": -17.0, "asymmetry": 0.0}}}, "ground_state": {"method": "r²SCAN", "program": "dft", "energy_above_hull_meV_per_atom": 53, "magnetic_order": "none"}, "notes_on_the_results": {"notes": ["At La, a coarser mesh of k-points changes the gradient by 8%.", "At Zn and Sn, a coarser mesh of k-points may change the gradient by up to a quarter, or by 0.04 × 10²¹ V/m² where it is small."]}, "run_times": {"this_property": ["r²SCAN single point with electric field gradients (5 atoms, 3,888 k-points): 18 s on 16 vCPUs (Intel Xeon).", "r²SCAN single point with electric field gradients (5 atoms, 1,600 k-points): 19 s on 4 vCPUs (Intel Xeon).", "Together these used 6.1 vCPU-minutes."]}}